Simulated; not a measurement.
{"formula": "C6H15NO4", "space_group": "C2", "property": "Bader charges", "method": {"name": "r²SCAN+rVV10, with Bader's analysis of the density", "program": "our DFT code", "known_error": "In our tests on over 100 crystals, our DFT code's and VASP's mean charges of an element differed by 0.01 e in the median, and by about 0.3 e at most, in perchlorates, where our DFT code's match a calculation with all the electrons."}, "notes": ["Sites are numbered by element in the order of the structure's list, and are given only where an element's atoms differ by 0.05 e or more.", "A Bader charge is not an oxidation state: in a salt it's usually smaller, and in an alloy it also counts how the atoms share the space.", "Our own script averages the atoms' charges, and gives any maximum of the density on a bond between two like atoms of a non-metal or metalloid to those atoms.", "The remaining notes are on the crystal's structure and ground state.", "In a crystal of molecules, the gap in r²SCAN+rVV10 was typically 35 to 45% narrower than by G₀W₀ in our tests."], "caution": "The crystal's structure or ground state is in some doubt; see the notes after the results.", "structure": {"cell": {"a": 9.805, "b": 7.537, "c": 11.068, "beta": 97.02}, "sites": [["C", "4c", 0.0114, -0.0016, 0.137], ["C", "4c", 0.1183, 0.5096, 0.694], ["C", "4c", 0.1597, 0.1287, 0.3723], ["C", "4c", 0.1672, 0.0255, 0.1542], ["C", "4c", 0.1954, 0.085, 0.5068], ["C", "4c", 0.2248, 0, 0.2888], ["H", "4c", 0.048, 0.126, 0.3502], ["H", "4c", 0.0639, 0.6735, 0.1027], ["H", "4c", 0.0741, 0.4257, 0.7596], ["H", "4c", 0.0774, 0.4645, 0.6031], ["H", "4c", 0.0814, 0.645, 0.7042], ["H", "4c", 0.1462, 0.1783, 0.5632], ["H", "4c", 0.1427, 0.3014, 0.146], ["H", "4c", 0.1599, 0.9518, 0.5267], ["H", "4c", 0.1637, 0.2059, 0.0152], ["H", "4c", 0.1916, 0.2647, 0.3547], ["H", "4c", 0.194, 0.8646, 0.3094], ["H", "4c", 0.1943, 0.5908, 0.4635], ["H", "4c", 0.2005, 0.7412, 0.879], ["H", "4c", 0.2149, 0.9294, 0.0986], ["H", "4c", 0.2074, 0.0865, 0.8093], ["O", "4c", 0.0318, 0.8415, 0.8643], ["O", "4c", 0.0626, 0.1356, 0.8701], ["O", "4c", 0.1249, 0.5719, 0.0886], ["O", "4c", 0.1993, 0.5568, 0.2106], ["N", "4c", 0.1967, 0.2047, 0.1073]], "relaxed_in": "r²SCAN+rVV10", "starting_structure": "a measured one from the Crystallography Open Database"}, "values": {"mean_charges_e": {"C": 0.34, "H": 0.2, "O": -0.97, "N": -1.15}, "charges_of_unlike_sites_e": {"C1": 1.74, "C2": -0.04, "C3": 0.02, "C4": 0.29, "C5": -0.01, "C6": 0.05, "H1": 0.0, "H2": 0.64, "H3": 0.04, "H4": 0.0, "H5": 0.03, "H6": 0.01, "H7": 0.5, "H8": 0.0, "H9": 0.5, "H10": 0.01, "H11": 0.04, "H12": 0.01, "H13": 0.52, "H14": 0.07, "H15": 0.62, "O1": -1.28, "O2": -1.28, "O3": -0.67, "O4": -0.66}, "mean_basin_volumes_Å3": {"C": 7.6, "H": 5.2, "O": 15.7, "N": 11.8}}, "ground_state": {"method": "r²SCAN+rVV10", "program": "our DFT code", "energy_above_hull_meV_per_atom": 193, "magnetic_order": "none"}, "notes_on_the_results": {"notes": ["The basins leave out 2% of the cell, where the density is under 0.001 electrons per bohr³.", "The remaining notes are on the crystal's structure and ground state.", "Its volume ends 5% smaller than in the measured structure from which it began. The calculation leaves out thermal and zero-point expansion.", "Learned potentials relaxed some other structures of this formula and put them higher, and DFT didn't calculate them, so one may still be lower."]}, "run_times": {"this_property": ["Our DFT code, r²SCAN+rVV10 single point with Bader charges (52 atoms, 100 k-points): 27 s on 16 vCPUs (AMD EPYC)."]}}